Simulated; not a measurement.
{"material": "amorphous Nb₁₅Ta₅Te₈₀ oxide", "family": "optical oxide films and glasses", "design": {"base": "Te", "second": "Nb", "second_percent": 15, "third": "Ta", "third_percent": 5, "fourth": null, "fourth_percent": 0}, "nominal_atomic_percent": {"Nb": 4.84, "O": 67.74, "Ta": 1.61, "Te": 25.81}, "method": "The learned potential PET-MAD-S 1.6 cooled 6 melts of about 99 atoms (starting temperature 2600 to 3200 K) at 57 to 71 K/ps, with its pressure corrected to DFT's, to 45% of their starting temperature, and then to 300 K in a few ps. r²SCAN+rVV10 then relaxed each glass's atoms and volume at 0 K. Springs kept the hot anions from pairing. So fast a quench leaves more disorder than a real glass has, and the composition may really crystallise or unmix. VASP then calculated the cells in r²SCAN+rVV10 at one k-point, without spin. A cell counts as relaxed if no force is over 0.15 eV/Å. A learned potential proposes how the ions follow a strain or a field, and directions in which it slides are pinned. That can leave one cell's modulus a fifth too high. The moduli are Voigt's averages, an upper bound. Neighbours are counted within 1.32 times the cation's usual distance to its three nearest anions, and their means are over the cations. The mean bond length averages each kind of bond's median. The formation energy is from the elements' crystals and molecules, whose runs had their own cutoff and k-meshes, with no correction. The electrons' responses are plain r²SCAN's. The spectrum is of independent electrons on a finer mesh, with the empty bands raised by HSE06's shift. Tauc's line is fitted where α is 30,000 to 200,000 per cm, and no gap is given where it ends well below the cells' lowest transitions. The index is at 633 nm, from ε∞ in a finite field, with that spectrum's dispersion.", "check_against_measurements": {"summary": "Against measurements on dense films and bulk glasses of oxides and oxynitrides, this method's mean error, and its root-mean-square error in a change, were: density 1% low and 5% (45 cases); Young's modulus 18% low and 21% (29 cases); index 1% high and 3% (34 cases); dielectric constant κ 3% low and 37% (76 cases); Tauc gap 13% low and 23% (31 cases, and 1 with no value). Over amorphous materials of all sorts, they were 1% high and 2% for 50 bond lengths, and 1% high and 13% for 53 coordination numbers. No formation energy or thermal conductivity was compared.", "properties": {"density": {"bar": "met", "least_change_taken_as_resolved": "12%"}, "Young's modulus": {"bar": "missed, with an error in a change of 21% (23% among films), against a bar of 11% and 64% for predicting no change", "least_change_taken_as_resolved": "26%"}, "refractive index": {"bar": "missed, with an error in a change of 4.1% among films, against a bar of 3.5% and 19% for predicting no change", "least_change_taken_as_resolved": "7%"}, "dielectric constant κ": {"bar": "missed, with an error in a change of 37% (45% among films), against a bar of 15% and 90% for predicting no change", "least_change_taken_as_resolved": "57%"}, "Tauc gap": {"bar": "missed, with an error in a change of 23%, against a bar of 9% and 39% for predicting no change", "least_change_taken_as_resolved": "26%"}, "mean bond length": {"bar": "missed, with an error in a change of 2.7% among films, against a bar of 2% and 22% for predicting no change", "least_change_taken_as_resolved": "4%"}, "mean coordination number": {"bar": "missed, with an error in a change of 13% (15% among films), against a bar of 10% and 69% for predicting no change", "least_change_taken_as_resolved": "17%"}}}, "density_g_per_cm3": {"mean": 5.521, "standard_error": 0.058, "cells": 6}, "youngs_modulus_gpa": {"mean": 49.713, "standard_error": 3.922, "cells": 6}, "refractive_index": {"mean": 2.213, "standard_error": 0.014, "cells": 4}, "static_dielectric_constant": {"mean": 24.754, "standard_error": 1.072, "cells": 4}, "tauc_gap_ev": {"mean": 3.419, "standard_error": 0.049, "cells": 4}, "mean_coordination": {"mean": 4.385, "standard_error": 0.05, "cells": 6}, "mean_bond_length_angstrom": {"mean": 1.967, "standard_error": 0.004, "cells": 6}, "formation_energy_ev_per_atom": {"mean": -1.492, "standard_error": 0.021, "cells": 6}, "reuss_lower_bound_on_youngs_modulus_gpa": 41.429, "neighbours": {"Nb": {"O": {"number": 6.069, "median_distance_angstrom": 2.01}}, "O": {"Nb": {"number": 0.437, "median_distance_angstrom": 2.01}, "Ta": {"number": 0.136, "median_distance_angstrom": 1.985}, "Te": {"number": 1.516, "median_distance_angstrom": 1.953}}, "Ta": {"O": {"number": 6.111, "median_distance_angstrom": 1.985}}, "Te": {"O": {"number": 3.968, "median_distance_angstrom": 1.953}}}, "spectrum": {"note": "Near and below the gap it includes the defect states that so fast a quench leaves.", "photon_energy_ev": [2.4, 2.9, 3.4, 3.9, 4.4, 4.9, 5.4, 5.9, 6.4], "epsilon_2": [0.0, 0.0, 0.019, 0.473, 1.666, 3.107, 4.431, 5.81, 5.938]}, "notes_on_the_results": {"remarks": ["HSE06's highest filled and lowest empty levels at Γ, which may be a defect's, lie 3.50, 3.42, 3.77, 3.44 eV apart in the cells. It puts the six levels on each side of the gap 0.89 eV further apart, on average, than r²SCAN does.", "Tauc's line is fitted to the cells' mean r²SCAN spectrum of independent electrons, raised by that much, where α is 30,000 to 200,000 cm⁻¹. α first reaches 10,000 cm⁻¹ at 3.70 eV and 100,000 cm⁻¹ at 4.25 eV.", "The cells' own indices are 2.228, 2.244, 2.187, 2.194, and those cells' mean density is 5.573 g/cm³."]}, "run_times": ["melt and quench on the learned potential PET-MAD-S 1.6 (with VASP's single points, to correct its pressure), 6 runs (96 to 103 atoms): 7,324 to 8,912 s each on 4 vCPUs (AMD EPYC).", "r²SCAN+rVV10 relaxation in VASP, 6 runs (96 to 103 atoms): 653 to 2,138 s each on 16 vCPUs (AMD EPYC, Intel Xeon).", "r²SCAN response to a field in VASP, 4 runs (96 to 103 atoms): 1,639 to 4,560 s each on 16 vCPUs (AMD EPYC, Intel Xeon).", "r²SCAN+rVV10 force constants in VASP, 4 runs (96 to 103 atoms): 557 to 1,108 s each on 16 vCPUs (AMD EPYC).", "r²SCAN+rVV10 elastic constants in VASP, 6 runs (96 to 103 atoms): 880 to 1,787 s each on 16 vCPUs (AMD EPYC).", "HSE06 levels in VASP, 4 runs (96 to 103 atoms): 172 to 364 s each on 16 vCPUs (AMD EPYC, Intel Xeon).", "r²SCAN optical spectrum in VASP, 4 runs (96 to 103 atoms): 481 to 1,072 s each on 16 vCPUs (AMD EPYC, Intel Xeon)."]}